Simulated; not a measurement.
{"formula": "Sc2PtGe2", "space_group": "P4/mbm", "property": "electric field gradients and quadrupole couplings", "method": {"name": "r²SCAN", "program": "dft", "known_error": "These runs use's own PAW data, which differ from the ground state's."}, "notes": ["The gradients are for atoms at rest. Vzz is the tensor's principal value of largest size. A coupling is the size of eQVzz/h, for the isotope's tabulated quadrupole moment Q (Stone, IAEA, INDC(NDS)-0833, 2021).", "Spin–orbit coupling is left out, which can move the gradients at and beside Pt. In our tests it moved some heavy elements' by next to nothing, and Bi's in Bi₂Se₃ by over half.", "We haven't compared a gradient at Pt with measurement, so the known error doesn't cover it."], "caution": "Some of these results are doubtful; see the notes after them.", "values": {"sites": {"Sc": {"Vzz_1e21_V_per_m2": -2.09, "asymmetry": 0.37, "isotope": "45Sc", "quadrupole_coupling_size_MHz": 11.1, "highest_NQR_line_MHz": 2.35}, "Pt": {"Vzz_1e21_V_per_m2": -13.7, "asymmetry": 0.0, "Vzz_axis": "along c"}, "Ge": {"Vzz_1e21_V_per_m2": -9.97, "asymmetry": 0.57, "isotope": "73Ge", "quadrupole_coupling_size_MHz": 47.3, "highest_NQR_line_MHz": 7.66}}}, "structure": {"cell": {"a": 6.485, "c": 4.202}, "sites": [["Sc", "4g", 0.1702, 0.6702, 0], ["Pt", "2b", 0, 0, 0.5], ["Ge", "4h", 0.3625, 0.8625, 0.5]], "relaxed_in": "r²SCAN", "starting_structure": "a calculated one from the Alexandria database"}, "ground_state": {"method": "r²SCAN", "program": "dft", "energy_above_hull_meV_per_atom": 32, "magnetic_order": "none"}, "notes_on_the_results": {"notes": ["By Löwdin's projections in the DFT code, Pt's d orbitals hold 8.95 electrons, and dxy + dx²−y² − (dxz + dyz)/2 − dz² is −0.28, with z along the axis of Vzz. These counts move charge from anions to cations, so they compare only between sites with like neighbours, and to about 0.03 electron. A positive imbalance makes Vzz more positive, but uneven p orbitals, which aren't counted, often outweigh it.", "The gradient at Pt is what is left of large parts that cancel.", "At Sc and Ge, a coarser mesh of k-points may change the gradient by up to a quarter, or by 0.04 × 10²¹ V/m² where it is small."]}, "run_times": {"this_property": ["r²SCAN single point with electric field gradients (10 atoms, 2,268 k-points): 2.0 min on 4 vCPUs (Intel Xeon).", "r²SCAN single point with electric field gradients on a coarser k-mesh as a check (10 atoms, 1,000 k-points): 39 s on 4 vCPUs (Intel Xeon).", "r²SCAN single point (10 atoms, 504 k-points): 24 s on 4 vCPUs (AMD EPYC).", "Together these used 12 vCPU-minutes."]}}